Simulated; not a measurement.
{"formula": "Ba6GeP2", "space_group": "C2/m", "property": "relaxed structure and formation energy", "method": {"name": "r²SCAN+rVV10", "program": "dft"}, "notes": ["A learned potential took the relaxation's first steps, and DFT finished it. No distortion of lower symmetry was looked for, except any that an order of spins or orbitals brings, so the crystal may be unstable against one.", "A label such as Ba1 counts that element's sites, in the structure's order.", "The formation energy is relative to bcc Ba, diamond Ge and black P (measured enthalpies usually start from red P or else from white P, which lies higher).", "Our list of phases has no other structure of this formula, so none was compared.", "r²SCAN+rVV10 can choose the wrong magnetic order, or give one to a crystal that really has none."], "values": {"formation_energy_eV_per_atom": -0.821, "energy_above_hull_meV_per_atom": 105, "cohesive_energy_eV_per_atom": 3.54, "band_gap_eV": 0.35, "gap_is_direct": false, "least_direct_gap_eV": 0.52, "density_g_per_cm3": 3.77, "volume_Å3_per_atom": 46.86, "magnetic_order": "antiferromagnetic", "kind_of_order_is_decided_in_this_method": true, "net_moment_μB_per_formula_unit": 0.0, "dimensions_of_bonding": 3, "is_polar": false, "nearest_neighbours_Å": {"Ba–P": 3.11, "Ba–Ge": 3.44}, "neighbours": {"Ba1": "2 P at 3.11 and 3.22 Å and 1 Ge at 3.44 Å", "Ba2": "3 P (2 at 3.14 and 1 at 3.26 Å) and 1 Ge at 3.64 Å [BaP₃Ge, with angles of 97, 106 and 143°]", "Ba3": "1 P at 3.15 Å and 2 Ge at 3.53 Å", "Ge": "8 Ba (2 at 3.44, 4 at 3.53 and 2 at 3.64 Å) [cube]", "P": "6 Ba at 3.11 to 3.26 Å"}, "shortest_distances_of_other_pairs_Å": {"Ba–Ba": 3.79}, "lowest_mixture_of_other_formulas": [{"formula": "Ba5P3", "space_group": "P6_3/mcm", "share_of_atoms": 0.593, "formation_energy_eV_per_atom": -1.191, "structure_is_by_analogy": true}, {"formula": "Ba2Ge", "space_group": "Pnma", "share_of_atoms": 0.333, "formation_energy_eV_per_atom": -0.662, "structure_is_from": "the Materials Project"}, {"formula": "Ba", "share_of_atoms": 0.074}], "energy_above_that_mixture_meV_per_atom": 105}, "structure": {"cell": {"a": 16.089, "b": 5.956, "c": 10.754, "beta": 125.06}, "sites": [["Ba", "4i", 0.0414, 0, 0.7196], ["Ba", "4i", 0.2502, 0, 0.3593], ["Ba", "4i", 0.3611, 0, 0.926], ["Ge", "2a", 0, 0, 0], ["P", "4i", 0.1744, 0, 0.5831]], "relaxed_in": "r²SCAN+rVV10", "before_relaxation": {"source": "a calculated one from the Alexandria database", "space_group": "C2/m", "cell": {"a": 16.169, "b": 6.055, "c": 10.799, "beta": 124.41}, "sites": [["Ba", "4i", 0.0378, 0, 0.7161], ["Ba", "4i", 0.2546, 0, 0.3651], ["Ba", "4i", 0.3602, 0, 0.9273], ["Ge", "2a", 0, 0, 0], ["P", "4i", 0.1757, 0, 0.5864]]}}, "notes_on_the_results": {"notes": ["The hull is built from a list of measured and predicted phases of these elements, in the same method. Most of those were relaxed by a learned potential and then loosely by DFT, which in a few left the potential's cell as it was. Unlike the crystal, the competing phases and elements weren't searched for opposed orders of spins that no one atom holds, which could lower some of them.", "Through its 2 P, Ba1 shares an edge with 1 Ba, and corners with 8 Ba (Ba–P–Ba 84 to 165°). Through its 3 P, Ba2 shares edges with 2 Ba, and corners with 11 Ba (Ba–P–Ba 77 to 165°). Through its 1 P, Ba3 shares corners with 5 Ba (Ba–P–Ba 77 to 165°). That count leaves out Ge.", "Each spin is spread over several atoms or lies between them. The spin density's absolute value adds up to 1.54 μB per formula unit, and the moments within atomic spheres, without their signs, to 0.14. The state that counts as parallel spins has a net moment of 1.86 μB per formula unit.", "The band gap is indirect, from a point near k = (0.04, 0.35, −0.49) to a point near k = (0.3, 0, 0.15). The least direct gap lies at a point near k = (1, 0.43, −0.47). Here k is in the reciprocal axes of the conventional cell."], "on_the_method": {"known_error": "On compounds with a large volume per atom in our tests, it missed measured formation enthalpies by 0.06 eV per atom and volumes by 1.7% on average. Its competing phases and elements may have used any of our builds. Put on one zero, their energies agreed within 0.13 meV per atom in nine of ten, but about one magnetic run in fifty ended in another state."}}, "run_times": {"relaxation_and_ground_state": ["The learned potential PET-MAD, first guess at the structure, which DFT may not use (9 atoms): 16 s on 4 vCPUs (AMD EPYC).", "r²SCAN+rVV10 single point (9 atoms, 24 k-points, spin-polarised): 16 s on 4 vCPUs (AMD EPYC).", "r²SCAN+rVV10 single point, 11 runs (light settings): from 6 s (9 atoms, 108 k-points) to 60 s (18 atoms, 81 k-points, spin-polarised) on 16 vCPUs, summing to 3.8 min.", "r²SCAN+rVV10 relaxation, 4 runs (9 atoms): from 14 s (240 k-points, 2 steps) to 28 s (96 k-points, spin-polarised, 6 steps) on 16 vCPUs (AMD EPYC), summing to 84 s.", "r²SCAN+rVV10 single point, 26 runs (spin-polarised): from 15 s (9 atoms, 50 k-points, light settings) to 7.4 min (18 atoms, 120 k-points) on 4 vCPUs (Intel Xeon), summing to 40 min.", "r²SCAN+rVV10 single point (18 atoms, 144 k-points, spin-polarised): 2.2 min on 16 vCPUs (Intel Xeon).", "r²SCAN+rVV10 single point (18 atoms, 144 k-points, spin-polarised): 7.8 min on 16 vCPUs (Intel Xeon).", "r²SCAN+rVV10 relaxation (9 atoms, 240 k-points, spin-polarised, 5 steps): 2.4 min on 16 vCPUs (Intel Xeon).", "r²SCAN+rVV10 single point with band energies, 3 runs (9 atoms, 240 k-points, spin-polarised): from 3.1 min (bands at 50 k-points) to 5.1 min (bands at 104 k-points) on 4 vCPUs (Intel Xeon), summing to 12 min.", "Together these used 8.2 vCPU-hours."]}}